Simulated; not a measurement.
{"formula": "Ag5Mg3F12", "space_group": "P-62m", "property": "relaxed structure and formation energy", "method": {"name": "r²SCAN", "program": "dft", "known_error": "On oxides and halides in our tests, it missed measured formation enthalpies by 0.07 eV per atom and volumes by 1% on average. Its competing phases and elements may have used any of our builds. Put on one zero, their energies agreed within 0.13 meV per atom in nine of ten, but about one magnetic run in fifty ended in another state."}, "notes": ["A learned potential took the relaxation's first steps, and DFT finished it. No distortion of lower symmetry was looked for, except any that an order of spins or orbitals brings, so the crystal may be unstable against one.", "The hull is built from a list of measured and predicted phases of these elements, in the same method. Most of those were relaxed by a learned potential and then loosely by DFT, which in a few left the potential's cell as it was.", "In our tests the cohesive energies of 22 transition metals missed by 0.4 eV per atom on average, and a compound carries its elements' errors in proportion.", "The states at the Fermi level are averaged over about 0.1 eV.", "A label such as Ag1 counts that element's sites, in the structure's order.", "The formation energy is relative to fcc Ag, hcp Mg and F₂ molecules.", "Our list of phases has no other structure of this formula, so none was compared.", "Without a U, r²SCAN can turn an insulating oxide or halide with moments into a metal.", "r²SCAN can give a metal moments that are too large, or that the real one lacks, and can choose the wrong order."], "caution": "Some of these results are doubtful; see the notes after them.", "values": {"formation_energy_eV_per_atom": -2.365, "energy_above_hull_meV_per_atom": 33, "cohesive_energy_eV_per_atom": 3.87, "band_gap_eV": 0.0, "states_at_fermi_level_per_eV_per_atom": 0.42, "unenhanced_sommerfeld_coefficient_mJ_per_K2_per_mol_of_atoms": 0.99, "density_g_per_cm3": 5.46, "volume_Å3_per_atom": 12.79, "magnetic_order": "ferromagnetic", "kind_of_order_is_decided_in_this_method": false, "net_moment_μB_per_formula_unit": 0.96, "dimensions_of_bonding": 3, "is_polar": false, "nearest_neighbours_Å": {"Mg–F": 1.98, "Ag–F": 2.43}, "neighbours": {"Ag1": "9 F (6 at 2.43 and 3 at 2.84 Å) and 2 Ag at 3.08 Å", "Ag2": "7 F (6 at 2.45 and 1 at 2.48 Å) and 2 Ag at 3.08 Å", "Mg": "6 F (4 at 1.98 and 2 at 2.03 Å) [MgF₆ octahedron, angles 80 to 102°]", "F1": "2 Mg at 1.98 Å (102° apart) and 3 Ag (1 at 2.48 and 2 at 2.84 Å)", "F2": "2 Mg at 2.03 Å (99° apart) and 2 Ag at 2.45 Å", "F3": "1 Mg at 1.98 Å and 4 Ag (2 at 2.43 and 2 at 2.45 Å)"}, "shortest_distances_of_other_pairs_Å": {"Mg–Mg": 3.08, "Ag–Mg": 3.44}, "lowest_mixture_of_other_formulas": [{"formula": "AgMgF3", "space_group": "R-3c", "share_of_atoms": 0.75, "formation_energy_eV_per_atom": -2.775, "structure_is_from": "the Materials Project"}, {"formula": "Ag3F4", "space_group": "I-42d", "share_of_atoms": 0.175, "formation_energy_eV_per_atom": -1.241, "structure_is_by_analogy": true}, {"formula": "AgF2", "space_group": "Pbca", "share_of_atoms": 0.075, "formation_energy_eV_per_atom": -1.328, "structure_is_from": "the Materials Project"}], "energy_above_that_mixture_meV_per_atom": 33}, "structure": {"cell": {"a": 9.786, "c": 3.083}, "sites": [["Ag", "2c", "1/3", "2/3", 0], ["Ag", "3f", 0.2782, 0, 0], ["Mg", "3g", 0.6592, 0, 0.5], ["F", "3f", 0.5319, 0, 0], ["F", "3f", 0.7946, 0, 0], ["F", "6k", 0.213, 0.4459, 0.5]], "relaxed_in": "r²SCAN", "before_relaxation": {"source": "a calculated one from the Alexandria database", "space_group": "P-62m", "cell": {"a": 9.959, "c": 3.146}, "sites": [["Ag", "2c", "1/3", "2/3", 0], ["Ag", "3f", 0.2752, 0, 0], ["Mg", "3g", 0.658, 0, 0.5], ["F", "3f", 0.5332, 0, 0], ["F", "3f", 0.7947, 0, 0], ["F", "6k", 0.2125, 0.4444, 0.5]]}}, "notes_on_the_results": {"notes": ["Through its 9 F, Ag1 shares faces with 5 Ag, edges with 6 Mg, and corners with 9 Ag. Through its 7 F, Ag2 shares faces with 2 Ag, edges with 2 Ag and 4 Mg, and corners with 6 Ag and 2 Mg. Through its 6 F, Mg shares edges with 8 Ag and 2 Mg, and corners with 2 Ag.", "The relaxed crystal is itself among the listed phases, one from Alexandria.", "The magnetic order is undecided, since the lowest states are too close to rank with confidence."]}, "run_times": {"relaxation_and_ground_state": ["The learned potential PET-MAD, first guess at the structure, which DFT may not use (20 atoms): 13 s on 4 vCPUs (AMD EPYC).", "r²SCAN single point, 5 runs (20 atoms): from 23 s (176 k-points, light settings) to 72 s (176 k-points, spin-polarised, light settings) on 4 vCPUs (AMD EPYC), summing to 3.2 min.", "r²SCAN single point, 6 runs (spin-polarised): from 15 s (20 atoms, 192 k-points, light settings) to 38 s (40 atoms, 96 k-points, light settings) on 16 vCPUs (AMD EPYC), summing to 2.7 min.", "r²SCAN relaxation (20 atoms, 192 k-points, spin-polarised, 5 steps): 33 s on 16 vCPUs (AMD EPYC).", "r²SCAN single point with band energies, 2 runs (20 atoms, 400 k-points, spin-polarised): 35 s (bands at 12 k-points) and 50 s (bands at 112 k-points) on 16 vCPUs (AMD EPYC).", "Together these used 89 vCPU-minutes."]}}